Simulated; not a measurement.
{"formula": "NbNiRhZn", "space_group": "F-43m", "property": "orbital make-up of the electronic states", "method": {"name": "r²SCAN, with Löwdin's projections of the states", "program": "our DFT code", "known_error": "In our tests on 61 crystals, our DFT code and VASP agreed within 0.05 eV on a centre and 1 point on a share nine times in ten, but another choice of orbitals often changes a share by 10 to 60% of itself, and typically moves a centre by 0.1 eV, or by 0.3 for an early metal's d and 0.7 for a metal's p."}, "notes": ["Our DFT code projects the states on free atoms' orbitals, made orthogonal by Löwdin's method, and our own script averages over energy, so counts and shares are approximate.", "A shell's centre is the mean energy of the middle 80% of its filled states, over all its element's atoms, and its marks are the means around their 10% and 90% points. Its count includes its share of the bonds, so a formally empty shell has one too.", "In our tests against measurement (in arXiv:1505.05245 and arXiv:2007.11150), r²SCAN put the d states of Zn and Cd 1.6 to 3.2 eV too high.", "Energies are from the valence-band top, and states are counted down to −12 eV, or −17 for Nb 4d and Zn 3d. A shell may have gaps between its marks, so its centre is a mean and needn't be a level. Weight in a distant band can pull a mark far out, and the centre too.", "The shares of the highest filled and the lowest empty state are means over any states that are degenerate with them. Those within 0.3 eV can differ, since a flatter band nearby can outweigh that state.", "The rest of the states lies in shells that aren't named, such as most elements' outer s, or in no orbital, as between the atoms. Most metals' empty p shells aren't projected on, so their neighbours' counts and shares take in part of that weight.", "The remaining notes are on the crystal's structure and ground state.", "r²SCAN can choose the wrong magnetic order, or give one to a crystal that really has none."], "caution": "The crystal's structure or ground state is in some doubt; see the notes after the results.", "values": {"filled_shells": {"Nb 4d": {"electrons_per_atom": 4.4, "centre_eV": -3.01, "lower_mark_eV": -5.7, "upper_mark_eV": -0.4}, "Ni 3d": {"electrons_per_atom": 8.8, "centre_eV": -2.46, "lower_mark_eV": -3.9, "upper_mark_eV": -1.1}, "Rh 4d": {"electrons_per_atom": 8.4, "centre_eV": -3.22, "lower_mark_eV": -5.2, "upper_mark_eV": -1.5}, "Zn 3d": {"electrons_per_atom": 9.9, "centre_eV": -7.26, "lower_mark_eV": -7.4, "upper_mark_eV": -6.7}}, "shares_within_0.3_eV_of_the_valence_band_top_percent": {"Nb 4d": 38, "Ni 3d": 23, "Rh 4d": 19, "Zn 3d": 1, "the rest": 20}, "shares_within_0.3_eV_of_the_conduction_band_bottom_percent": {"Nb 4d": 37, "Ni 3d": 33, "Rh 4d": 19, "the rest": 11}, "shares_of_the_highest_filled_state_percent": {"Nb 4d": 57, "Ni 3d": 24, "Rh 4d": 13, "Zn 3d": 1, "the rest": 6}, "shares_of_the_lowest_empty_state_percent": {"Ni 3d": 50, "Nb 4d": 31, "Rh 4d": 13, "the rest": 6}}, "structure": {"cell": {"a": 6.071}, "sites": [["Nb", "4a", 0, 0, 0], ["Ni", "4c", 0.25, 0.25, 0.25], ["Rh", "4d", 0.75, 0.75, 0.75], ["Zn", "4b", 0.5, 0.5, 0.5]], "relaxed_in": "r²SCAN", "starting_structure": "a calculated one from the Open Quantum Materials Database"}, "ground_state": {"method": "r²SCAN", "program": "our DFT code", "energy_above_hull_meV_per_atom": 80, "magnetic_order": "antiferromagnetic"}, "notes_on_the_results": {"notes": ["The remaining notes are on the crystal's structure and ground state.", "Calculated moments can open a gap as narrow as this crystal's in one that is really a metal, as r²SCAN's do in TaSe₂, though a real gap may also be wider."]}, "run_times": {"this_property": ["Our DFT code, r²SCAN single point with density of states (8 atoms, 8×8×8 k-mesh, 15×15×15 k-mesh for the density of states, spin-polarised): 47 s on 16 vCPUs (Intel Xeon)."]}}